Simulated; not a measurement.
{"guest": "Ta", "face": "NiAl(100)", "about": "Ta in place of Al, from the face inwards. That bears on whether it gathers at the face of a growing film of NiAl, or is buried in it. The face was cut from the crystal with a = 2.88 Å, with Al outermost.", "method": "Plane-wave PAW DFT in VASP 6.6.1, with its usual datasets at 450 eV. rev-vdW-DF2 made the structures, from the proposals of the learned potential PET-MAD. RPBE, BEEF-vdW and r²SCAN+rVV10 are single points on those, with all lengths scaled to each one's own lattice. The face is an ideal one, in a small cell with no other defect, and energies are electronic unless they say otherwise. The slab is Al40Ni32, 11.5 Å thick with its lowest 24 atoms held, in a cell of 0.66 nm² by 25 Å. Its k-mesh is 3×3 for structures and 4×4 shifted for energies, which are extrapolated from a Gaussian smearing of 0.2 eV, and have a dipole correction. The slab's runs have no spin, and each state was tested for a magnet from one start in rev-vdW-DF2. Against rev-vdW-DF2's, lengths are +1.3% in RPBE, +0.7% in BEEF-vdW, -0.7% in r²SCAN+rVV10. The guest is counted from solid Ta, and the atom that it replaces from solid Al, which needn't be in equilibrium with this compound.", "search": "One Al atom was replaced in each of 3 of its planes. At each site, PET-MAD relaxed 32 starts up to 1.5 Å off the site, and DFT the lowest one or two that stayed within 2.4 Å of it and left the other atoms on theirs. Any structure in which whole planes of the film had slid was set aside, even if lower, since these values are for the unfaulted film. The guest may be lower between the atoms, on top of the face, or where a neighbour has filled the site, none of which is sought here, and nor is any barrier.", "known_errors": ["Our check against measurements, mostly quoted ones, had only lone atoms in pure metals, with no halogen and only two on a lattice site. It added the interstitials' zero-point energies. For the deepest H's energy against the enthalpy of solution in the bulk, in 14 cases (H), rev-vdW-DF2 was off by a mean 0.11 eV (24% of their mean size), and by 21% in the changes between them, which met our mark. The first figure is 42% in RPBE, 52% in BEEF-vdW and 23% in r²SCAN+rVV10. For the face's state against the deepest, beside the enthalpy of segregation, in 15 cases (C, S, Si and H), rev-vdW-DF2 was off by a mean 0.29 eV (23% of their mean size), and by 56% in the changes between them, which missed our mark. The first figure is 25% in RPBE, 25% in BEEF-vdW and 30% in r²SCAN+rVV10. Those on a lattice site were off by 0.70 eV (50%) and 0.75 eV (79%), against measurements that we had marked beforehand as weak.", "In random samples, the differences between a case's states and tops moved by a mean 0.01 eV (1% of their mean size) and at most 0.10 eV, in 174 cases, with two more k-points each way in rev-vdW-DF2. Lone atoms' formation energies then moved by a mean 0.01 eV (1% of their mean size) and at most 0.14 eV, in 171 cases. The Bader charges' grid wasn't tested.", "Our DFT code, a second code with its own datasets, differed on the energies between states and tops by a mean 0.02 eV (1% of their mean size) and at most 0.14 eV, in 122 cases, and in r²SCAN+rVV10 by a mean 0.02 eV (1% of their mean size) and at most 0.15 eV, in 122 cases. It didn't repeat the formation energies.", "On lattice sites, a larger slab moved those differences in rev-vdW-DF2 by a mean 0.11 eV (13% of their mean size) and at most 0.53 eV, in 18 cases, and the formation energies by a mean 0.09 eV (5% of their mean size) and at most 0.59 eV, in 20 cases.", "Between the atoms, a larger slab moved those differences in rev-vdW-DF2 by a mean 0.08 eV (4% of their mean size) and at most 0.37 eV, in 9 cases, and the formation energies by a mean 0.05 eV (4% of their mean size) and at most 0.20 eV, in 9 cases.", "With three times the starts, on the same potential, 1 of 119 states and 1 of 15 tops were new or over 0.05 eV lower."], "sites": [{"site_under_the_outermost_atoms_Å": 0.0, "the_guest_lies": "in the site", "formation_energy_eV": {"rev-vdW-DF2": 1.65, "RPBE": 1.5, "BEEF-vdW": 1.58, "r²SCAN+rVV10": 1.65, "range": "0.15 eV, 9% of their mean size", "signs": "agree"}, "energy_over_that_at_5.7_Å_eV": {"rev-vdW-DF2": 0.14, "RPBE": 0.08, "BEEF-vdW": 0.04, "r²SCAN+rVV10": 0.0, "range": "0.14 eV, of values near zero", "signs": "too near zero to tell"}, "in_rev-vdW-DF2": {"move_off_the_site_Å": 0.25, "height_over_the_clean_face's_outermost_atoms_Å": 0.25, "nearest_neighbours_Å": {"Ni": [2.59, 2.59, 2.6, 2.6], "Al": [2.83, 2.84, 2.84, 2.84, 3.13]}, "bader_charge_e": 0.49, "largest_move_of_a_film_atom_Å": 0.1, "it_and_its_neighbours_Å": "Ta 0.00 0.00 0.25; Ni -1.98 0.00 -1.43; Ni 0.00 1.98 -1.42; Ni 0.00 -1.99 -1.42; Ni 1.99 0.00 -1.42; Al -2.00 2.00 0.09; Al -2.00 -2.00 0.09; Al 2.01 2.00 0.09; Al 2.01 -2.00 0.09; Al 0.01 0.00 -2.88"}}, {"site_under_the_outermost_atoms_Å": 2.9, "the_guest_lies": "in the site", "formation_energy_eV": {"rev-vdW-DF2": 1.3, "RPBE": 1.25, "BEEF-vdW": 1.36, "r²SCAN+rVV10": 1.46, "range": "0.21 eV, 16% of their mean size", "signs": "agree"}, "energy_over_that_at_5.7_Å_eV": {"rev-vdW-DF2": -0.2, "RPBE": -0.18, "BEEF-vdW": -0.19, "r²SCAN+rVV10": -0.2, "range": "0.02 eV, 10% of their mean size", "signs": "agree"}, "in_rev-vdW-DF2": {"move_off_the_site_Å": 0.05, "height_over_the_clean_face's_outermost_atoms_Å": -2.8, "nearest_neighbours_Å": {"Ni": [2.53, 2.53, 2.53, 2.53, 2.54, 2.54, 2.54, 2.54], "Al": [2.91, 2.91, 2.91, 2.91, 2.93, 2.94]}, "bader_charge_e": 0.97, "largest_move_of_a_film_atom_Å": 0.14, "it_and_its_neighbours_Å": "Ta 0.00 0.00 -2.80; Ni -2.05 0.00 -4.29; Ni 2.05 0.00 -4.29; Ni 0.00 -2.05 -4.29; Ni 0.00 2.05 -4.29; Ni -2.05 0.00 -1.30; Ni 0.00 -2.05 -1.30; Ni 0.00 2.05 -1.29; Ni 2.05 0.00 -1.29; Al 2.06 -2.06 -2.82; Al -2.06 2.06 -2.82; Al 2.06 2.06 -2.82; Al -2.06 -2.06 -2.82; Al 0.00 0.00 -5.74; Al 0.00 0.00 0.14"}}, {"site_under_the_outermost_atoms_Å": 5.7, "the_guest_lies": "in the site", "formation_energy_eV": {"rev-vdW-DF2": 1.5, "RPBE": 1.42, "BEEF-vdW": 1.55, "r²SCAN+rVV10": 1.65, "range": "0.23 eV, 15% of their mean size", "signs": "agree"}, "in_rev-vdW-DF2": {"move_off_the_site_Å": 0.04, "height_over_the_clean_face's_outermost_atoms_Å": -5.69, "nearest_neighbours_Å": {"Ni": [2.52, 2.52, 2.52, 2.52, 2.52, 2.52, 2.52, 2.52], "Al": [2.91, 2.91, 2.91, 2.91, 2.91, 2.92]}, "bader_charge_e": 0.99, "largest_move_of_a_film_atom_Å": 0.09, "it_and_its_neighbours_Å": "Ta 0.00 0.00 -5.69; Ni 0.00 2.07 -4.25; Ni 2.07 0.00 -4.25; Ni 0.00 -2.07 -7.13; Ni -2.07 0.00 -7.13; Ni 0.00 -2.07 -4.25; Ni -2.07 0.00 -4.25; Ni 2.07 0.00 -7.13; Ni 0.00 2.07 -7.13; Al -2.06 -2.05 -5.69; Al 2.06 -2.05 -5.69; Al 2.06 2.05 -5.69; Al -2.06 2.05 -5.69; Al 0.00 0.00 -8.60; Al 0.00 0.00 -2.77"}}], "doubts": ["Some of these results are doubtful; see the notes after them."], "notes_on_the_results": {"doubts": ["The clean slab may be a magnet, as its test with spin gave no usable energy."]}, "run_times": ["rev-vdW-DF2 single points on a crystal at several volumes in VASP, 3 runs (1 to 2 atoms): 364 to 398 s each on 16 vCPUs (AMD EPYC).", "RPBE single points on a crystal at several volumes in VASP, 3 runs (1 to 2 atoms): 19 to 28 s each on 16 vCPUs (AMD EPYC).", "BEEF-vdW single points on a crystal at several volumes in VASP, 3 runs (1 to 2 atoms): 347 to 386 s each on 16 vCPUs (AMD EPYC).", "r²SCAN+rVV10 single points on a crystal at several volumes in VASP, 3 runs (1 to 2 atoms): 86 to 100 s each on 16 vCPUs (AMD EPYC).", "a search with the learned potential PET-MAD, 4 runs (72 atoms): 46 to 62 s each on 16 vCPUs (Intel Xeon).", "rev-vdW-DF2 relaxation of a slab in VASP, with the learned potential PET-MAD choosing the steps, 5 runs (72 atoms): 341 to 772 s each on 16 vCPUs (AMD EPYC, Intel Xeon).", "rev-vdW-DF2 single point on a slab in VASP, with Bader's charges by critic2, 4 runs (72 atoms): 427 to 556 s each on 16 vCPUs (AMD EPYC, Intel Xeon).", "RPBE, BEEF-vdW and r²SCAN+rVV10 single points on a slab in VASP, 4 runs (72 atoms): 1,881 to 2,750 s each on 16 vCPUs (AMD EPYC, Intel Xeon).", "rev-vdW-DF2 test for spin in VASP, 4 runs (72 atoms): 2,516 to 6,675 s each on 16 vCPUs (AMD EPYC)."]}